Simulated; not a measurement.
{"series": "on α-cristobalite SiO₂(101) with 4.9 single silanols per nm²: a precursor of V binds at O–H, whose hydrogen goes to the ligand O", "what_changes": "the rest of the precursor", "about": "These values are gathered from the members' own records, and the series may have further members that aren't given here. A pair of members is compared in the methods that have both. The methods disagree on it if two put it in opposite orders, each by more than any stated margin, and it's otherwise too close to tell if one is within that margin. Signs are counted likewise. A percentage is null where the mean size is within the margin. Agreement between methods doesn't show that they're right.", "quantities": [{"quantity": "the barrier from the lowest earlier minimum on the surface to the saddle, in eV"}, {"quantity": "the largest rise on the whole way from the reactants to the products, any desorption included, in eV"}, {"quantity": "the saddle's energy from the gas, in eV"}, {"quantity": "the adsorption energy, in eV", "methods_and_checks": [{"for": ["VO(OiPr)₃"], "about": "Plane-wave PAW DFT on slabs in the DFT code, with no zero-point terms. A learned potential proposed the structures, r²SCAN+rVV10 converged them, and any other method is a single point on those. This sort of step hasn't been checked against measurements. Where 17 of our saddles' energies from the gas were set against experiments, mostly for small molecules on silicon and metals, r²SCAN+rVV10 was off by 0.38 eV on average (70% of their mean size), and too low in 16. On the same structures the error was 0.30 eV (55%) in rev-vdW-DF2, 0.28 eV (51%) in RPBE. RPBE has no dispersion term, so can put a state that dispersion binds, as it does a large adsorbed molecule, far too high. The methods' agreement is therefore also counted without it."}, {"for": ["VOCl₃"], "about": "Plane-wave PAW DFT on slabs in the DFT code, with no zero-point terms. A learned potential proposed the structures, r²SCAN+rVV10 converged them, and any other method is a single point on those. This sort of step hasn't been checked against measurements. Where 17 of our saddles' energies from the gas were set against experiments, mostly for small molecules on silicon and metals, r²SCAN+rVV10 was off by 0.38 eV on average (70% of their mean size), and too low in 16. On the same structures the error was 0.30 eV (55%) in rev-vdW-DF2, 0.28 eV (51%) in RPBE. RPBE has no dispersion term, so can put a state that dispersion binds, as it does a large adsorbed molecule, far too high. The methods' agreement is therefore also counted without it. A value “on a cluster” is a hybrid's on the slab, corrected to the named method on a cluster that is cut from it, and so isn't independent of that hybrid's."}], "members": [{"member": "VO(OiPr)₃", "r²SCAN+rVV10": -1.32, "HSE06-D3(BJ)": -1.4, "rev-vdW-DF2": -1.21, "RPBE": 0.11, "ωB97M-V": -1.26}, {"member": "VOCl₃", "note": "Its own record lists a doubt.", "r²SCAN+rVV10": -0.52, "HSE06-D3(BJ)": -0.56, "rev-vdW-DF2": -0.37, "RPBE": 0.44, "ωB97M-V": -0.48}], "agreement": {"margin": 0.03, "all methods but RPBE": {"on_each_member's_sign": {"agree": 2, "disagree": 0}, "on_each_pair's_order": {"agree": 1, "disagree": 0}}, "all methods": {"on_each_member's_sign": {"agree": 0, "disagree": 2}, "on_each_pair's_order": {"agree": 1, "disagree": 0}}, "HSE06-D3(BJ) against r²SCAN+rVV10": {"on_each_member's_sign": {"agree": 2, "disagree": 0}, "on_each_pair's_order": {"agree": 1, "disagree": 0}, "mean_difference": -0.06, "mean_absolute_difference_as_percent_of_the_mean_size": 6.5, "mean_absolute_difference_in_changes_between_members_as_percent_of_their_mean_size": 5.0}, "rev-vdW-DF2 against r²SCAN+rVV10": {"on_each_member's_sign": {"agree": 2, "disagree": 0}, "on_each_pair's_order": {"agree": 1, "disagree": 0}, "mean_difference": 0.13, "mean_absolute_difference_as_percent_of_the_mean_size": 14.1, "mean_absolute_difference_in_changes_between_members_as_percent_of_their_mean_size": 5.0}, "ωB97M-V against r²SCAN+rVV10": {"on_each_member's_sign": {"agree": 2, "disagree": 0}, "on_each_pair's_order": {"agree": 1, "disagree": 0}, "mean_difference": 0.05, "mean_absolute_difference_as_percent_of_the_mean_size": 5.4, "mean_absolute_difference_in_changes_between_members_as_percent_of_their_mean_size": 2.5}, "RPBE against r²SCAN+rVV10": {"on_each_member's_sign": {"agree": 0, "disagree": 2}, "on_each_pair's_order": {"agree": 1, "disagree": 0}, "mean_difference": 1.2, "mean_absolute_difference_as_percent_of_the_mean_size": 129.9, "mean_absolute_difference_in_changes_between_members_as_percent_of_their_mean_size": 58.8}}}, {"quantity": "the reaction energy, in eV", "methods_and_checks": [{"for": ["VO(OiPr)₃"], "about": "Plane-wave PAW DFT on slabs in the DFT code, with no zero-point terms. A learned potential proposed the structures, r²SCAN+rVV10 converged them, and any other method is a single point on those. This sort of step hasn't been checked against measurements. Where 17 of our saddles' energies from the gas were set against experiments, mostly for small molecules on silicon and metals, r²SCAN+rVV10 was off by 0.38 eV on average (70% of their mean size), and too low in 16. On the same structures the error was 0.30 eV (55%) in rev-vdW-DF2, 0.28 eV (51%) in RPBE. RPBE has no dispersion term, so can put a state that dispersion binds, as it does a large adsorbed molecule, far too high. The methods' agreement is therefore also counted without it."}, {"for": ["VOCl₃"], "about": "Plane-wave PAW DFT on slabs in the DFT code, with no zero-point terms. A learned potential proposed the structures, r²SCAN+rVV10 converged them, and any other method is a single point on those. This sort of step hasn't been checked against measurements. Where 17 of our saddles' energies from the gas were set against experiments, mostly for small molecules on silicon and metals, r²SCAN+rVV10 was off by 0.38 eV on average (70% of their mean size), and too low in 16. On the same structures the error was 0.30 eV (55%) in rev-vdW-DF2, 0.28 eV (51%) in RPBE. RPBE has no dispersion term, so can put a state that dispersion binds, as it does a large adsorbed molecule, far too high. The methods' agreement is therefore also counted without it. A value “on a cluster” is a hybrid's on the slab, corrected to the named method on a cluster that is cut from it, and so isn't independent of that hybrid's."}], "members": [{"member": "VO(OiPr)₃", "r²SCAN+rVV10": -1.06, "HSE06-D3(BJ)": -0.92, "rev-vdW-DF2": -0.87, "RPBE": 0.74, "ωB97M-V": -0.7}, {"member": "VOCl₃", "note": "Its own record lists a doubt.", "r²SCAN+rVV10": -0.16, "HSE06-D3(BJ)": -0.11, "rev-vdW-DF2": -0.04, "RPBE": 0.91, "ωB97M-V": 0.18}], "agreement": {"margin": 0.03, "all methods but RPBE": {"on_each_member's_sign": {"agree": 1, "disagree": 1}, "on_each_pair's_order": {"agree": 1, "disagree": 0}}, "all methods": {"on_each_member's_sign": {"agree": 0, "disagree": 2}, "on_each_pair's_order": {"agree": 1, "disagree": 0}}, "HSE06-D3(BJ) against r²SCAN+rVV10": {"on_each_member's_sign": {"agree": 2, "disagree": 0}, "on_each_pair's_order": {"agree": 1, "disagree": 0}, "mean_difference": 0.095, "mean_absolute_difference_as_percent_of_the_mean_size": 15.6, "mean_absolute_difference_in_changes_between_members_as_percent_of_their_mean_size": 10.0}, "rev-vdW-DF2 against r²SCAN+rVV10": {"on_each_member's_sign": {"agree": 2, "disagree": 0}, "on_each_pair's_order": {"agree": 1, "disagree": 0}, "mean_difference": 0.155, "mean_absolute_difference_as_percent_of_the_mean_size": 25.4, "mean_absolute_difference_in_changes_between_members_as_percent_of_their_mean_size": 7.8}, "ωB97M-V against r²SCAN+rVV10": {"on_each_member's_sign": {"agree": 1, "disagree": 1}, "on_each_pair's_order": {"agree": 1, "disagree": 0}, "mean_difference": 0.35, "mean_absolute_difference_as_percent_of_the_mean_size": 57.4, "mean_absolute_difference_in_changes_between_members_as_percent_of_their_mean_size": 2.2}, "RPBE against r²SCAN+rVV10": {"on_each_member's_sign": {"agree": 0, "disagree": 2}, "on_each_pair's_order": {"agree": 1, "disagree": 0}, "mean_difference": 1.44, "mean_absolute_difference_as_percent_of_the_mean_size": 235.2, "mean_absolute_difference_in_changes_between_members_as_percent_of_their_mean_size": 81.1}}}]}